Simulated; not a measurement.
{"formula": "Hf", "space_group": "Fmm2", "property": "optical response and colour of a metal", "method": {"name": "r²SCAN", "program": "dft", "known_error": "In our tests on 21 metals, its reflectance near 633 nm missed the measured one by 4 percentage points in the median, but by 19 to 28 in copper, TiN and AuAl₂, and in an earlier test by 38 in VN."}, "notes": ["The spectrum is that of independent particles, without local fields or spin–orbit coupling. The free electrons' damping isn't calculated, but taken as 0.1 eV. The transitions between bands are smeared by 0.1 eV, and their lifetimes, which would smooth peaks and dips, are left out.", "A reflectance is a flat surface's at normal incidence, and the colour is that of its mirror reflection in daylight. They and ε are means over polarisations. The film is free-standing and has that mean ε, and the sunlight is AM1.5G. The sphere is far smaller than the wavelength, and a value for a range is a mean over photon energy.", "These are the figures of the magnetic order that is given, and can change much with that order. The plasma energy and colour can be far off if the moments are false.", "The lowest plasmon is taken as the first energy at which ε₁ rises through zero with an ε₂ under 2, or under 5 if that zero is sharp. The strongest peak of energy loss can lie far higher. Over 8 eV ε₁ often grazes zero, so the plasmon can be many eV wide, and another zero could have counted. Its energy hasn't been tested against measurement."], "caution": "The crystal's structure or ground state is in some doubt; see the notes after the results.", "structure": {"cell": {"a": 3.203, "b": 15.36, "c": 5.473}, "sites": [["Hf", "4a", 0, 0, 0], ["Hf", "8c", 0, 0.1633, 0.3389]], "relaxed_in": "r²SCAN", "starting_structure": "a calculated one from the Alexandria database"}, "values": {"unscreened_plasma_energy_of_free_electrons_eV": 4.01, "least_unscreened_plasma_energy_over_polarisations_eV": 3.47, "polarisation_of_plasmon_and_onset": "along a", "lowest_plasmon_eV": 16.67, "interband_onset_eV": null, "reflectance_percent": {"450 nm": 52, "550 nm": 54, "633 nm": 52, "650 nm": 52}, "permittivity_at_633_nm": {"ε1": 0.44, "ε2": 17}, "interband_ε2": {"0.5 eV": 69, "0.75 eV": 46, "1 eV": 46, "1.25 eV": 34, "1.5 eV": 23, "2 eV": 17, "3 eV": 13, "5 eV": 8.0}, "colour_CIELAB": {"L*": 78, "a*": -2, "b*": 1, "C*": 2}, "sunlight_absorbed_by_an_opaque_piece_percent": 40, "daylight_through_a_10_nm_film_percent": 24, "width_of_hyperbolic_range_eV": 0.0, "absorption_of_a_small_sphere_in_water_um2_per_um3": {"400 to 700 nm": 15, "700 to 1350 nm": 5.2}, "mean_interband_ε2_from_800_to_2500_nm": 41}, "ground_state": {"method": "r²SCAN", "program": "dft", "energy_above_hull_meV_per_atom": 86, "magnetic_order": "ferromagnetic", "kind_of_order_is_decided_in_this_method": false}, "notes_on_the_results": {"notes": ["The free electrons' plasma energy is 4.01 eV (4.7 along a, 3.5 along b and 3.8 along c). The plasmon is given for light polarised along a, where the crystal conducts best. That polarisation's ε₁ first rises through zero at 1.83 eV, but with an ε₂ of 15 that is too damped to count as a plasmon. The lowest zero that is sharp, or has little loss, is the plasmon at 16.67 eV.", "For light polarised along a, the ε₂ of the transitions between bands is already over 1 at 0.3 eV, the lowest energy that is looked at, so no onset is given. A clear window, in which it stays under 1 just above the plasmon, is looked for only where the plasmon lies under 5 eV.", "At 633 nm, by axis, ε is 2.6 + 16i along a, −8.7 + 19i along b and 7.4 + 16i along c. Depending on the polarisation, it reflects 48% along a, 63% along b and 46% along c, a contrast of 18 points by the unrounded values.", "The absorption of a small sphere of it in water has no strong, clear peak between 0.5 and 5 eV, but rises to 67 μm² per μm³ by 5 eV. The sphere's plasmon needs ε₁ near −3.5 and a small ε₂.", "From 1.61 eV to 2.44 eV, ε₁ is negative for one polarisation and positive for another, and that is the widest of several such stretches. But to count as hyperbolic it has to be larger in size than ε₂ in both, and no such range is 0.05 eV wide. Within that stretch it comes nearest at 1.96 eV, where ε is 2.6 + 16i along a, −8.6 + 19i along b and 7.4 + 16i along c.", "The remaining notes are on the crystal's structure and ground state.", "Another structure of this formula, a measured one (COD 1539076) in space group P6_3/mmc, lies 86 meV per atom below the crystal.", "The magnetic order is undecided, since the lowest states are too close to rank with confidence. DFT often gives a metal weak moments that the real one lacks, so this one's may not be real."]}, "run_times": {"this_property": ["r²SCAN single point with independent-particle optics (3 atoms, 3,240 k-points, 76 bands, k·p interpolation between the k-points, spin-polarised): 87 s on 16 vCPUs (AMD EPYC)."]}}